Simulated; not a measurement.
{"formula": "Zr2AsPS2", "space_group": "Imm2", "property": "core-level shift in X-ray photoemission", "of": {"line": "S 2p", "reference": "2H-TaS₂, in space group 194"}, "method": {"name": "r²SCAN without spin–orbit coupling, with a core electron lifted to the Fermi level on one atom in a supercell of 48 atoms, and the valence electrons relaxed (ΔSCF). Our own script subtracts the reference crystal's result", "program": "VASP 6.6.1", "known_error": "In our tests on 43 lines of metals it missed the measured shifts by 0.3 eV on average, and Pd's and Pt's in intermetallics were about 0.6 too high."}, "notes": ["A positive shift is a higher binding energy than the reference's. The initial-state part is from the level's depth in the ground state, and the screening part is positive where the hole is screened less well than in the reference. Satellites, vibrations and surfaces are left out.", "The level's depth is from the crystal's own cell, and the screening part from two runs of the supercell with the same settings, with the hole and without. There the hole's atom is a species of its own, and the others may have softer PAW files.", "The reference was calculated at its measured structure."], "values": {"binding_energy_from_the_fermi_level_eV": 161.03, "binding_energy_shift_eV": 0.22, "initial_state_part_eV": 0.04, "screening_part_eV": 0.17, "counted_from": "the Fermi level", "reference_counted_from": "the Fermi level"}, "structure": {"cell": {"a": 3.608, "b": 12.44, "c": 5.01}, "sites": [["Zr", "4d", 0, 0.3637, 0], ["As", "2a", 0, 0, 0.2185], ["P", "2a", 0, 0, 0.7526], ["S", "4d", 0, 0.2874, 0.5009]], "relaxed_in": "r²SCAN", "starting_structure": "a calculated one from the Open Quantum Materials Database"}, "ground_state": {"method": "r²SCAN", "program": "our DFT code", "energy_above_hull_meV_per_atom": 1, "magnetic_order": "none"}, "run_times": {"this_property": ["VASP, r²SCAN ground state with its core levels, 2 runs (6 atoms): 26 s (900 k-points) and 51 s (800 k-points) on 16 vCPUs.", "VASP, r²SCAN ΔSCF core-level binding energy from a ground state and a core-hole run, 2 runs: 10 min (48 atoms, 32 k-points) and 13 min (54 atoms, 48 k-points) on 16 vCPUs.", "Together these used 6.7 vCPU-hours.", "Its runs, timed or not, include those on its reference."]}}